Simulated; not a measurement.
{"formula": "Sc3Cu2Cd", "space_group": "P4/mmm", "property": "plasma frequency and Fermi velocity", "method": {"name": "r²SCAN", "program": "The DFT code and BoltzTraP2 26.3.1", "known_error": "In our tests on 28 metals, its plasma frequencies missed the measured ones by 13% in the median and were mostly too high, most of all in the magnets Fe and FeSn, at 1.7 and 2.6 times the measured."}, "notes": ["BoltzTraP2 interpolated the bands from 429 irreducible k-points. The sums over the Fermi surface are at 300 K, without spin–orbit coupling. The plasma frequency is Drude's, unscreened. All electrons are taken to have one mean free path λ, which isn't calculated. Correlations that make electrons heavier are left out."], "structure": {"cell": {"a": 3.27, "c": 10.414}, "sites": [["Sc", "1a", 0, 0, 0], ["Sc", "2g", 0, 0, 0.3054], ["Cu", "2h", 0.5, 0.5, 0.1558], ["Cd", "1d", 0.5, 0.5, 0.5]], "relaxed_in": "r²SCAN", "starting_structure": "a calculated one from the Alexandria database"}, "values": {"plasma_frequency_eV": 4.87, "rms_fermi_velocity_1e5_m_per_s": 5.18, "resistivity_times_mean_free_path_1e-16_ohm_m2": 10.9, "lowest_plasma_frequency_eV": 4.76, "highest_plasma_frequency_eV": 4.93, "resistivity_times_mean_free_path_along_best_axis_1e-16_ohm_m2": 10.7, "resistivity_times_mean_free_path_along_worst_axis_1e-16_ohm_m2": 11.4}, "ground_state": {"method": "r²SCAN", "program": "dft", "energy_above_hull_meV_per_atom": 2, "magnetic_order": "none"}, "notes_on_the_results": {"notes": ["The plasma frequency is 4.93 eV in the ab plane and 4.76 along c, with a root mean square of 4.87. On their own k-mesh, these sums have 0.63 states per eV and atom at the Fermi level.", "The resistivity times λ is 10.7 × 10⁻¹⁶ Ω m² in the ab plane and 11.4 along c, with a harmonic mean of 10.9."]}, "run_times": {"this_property": ["r²SCAN single point with band energies, 2 runs (6 atoms, 392 k-points): 14 s (bands at 180 k-points) and 20 s (bands at 72 k-points) on 4 vCPUs.", "r²SCAN single point with band energies, 3 runs (6 atoms, 392 k-points): from 10 s (bands at 429 k-points) to 20 s (bands at 320 k-points) on 16 vCPUs (Intel Xeon), summing to 43 s.", "BoltzTraP2, band interpolation and Boltzmann transport, 3 runs (6 atoms, 5 bands): from 6 s (72 irreducible k-points) to 7 s (429 irreducible k-points) on 4 vCPUs (AMD EPYC), summing to 20 s.", "Together these used 15 vCPU-minutes."]}}